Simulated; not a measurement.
{"formula": "Rb2BaPu3O12", "space_group": "P-1", "property": "relaxed structure and formation energy", "method": {"name": "r²SCAN+U (U = 1 eV on Pu)", "program": "dft", "known_error": "On 18 oxides and halides of Np and Pu in our tests, each left out of the fit of its elements' energies, it missed measured formation enthalpies by 0.04 eV per atom on average, but, partly against estimated enthalpies, it put some halides 0.05 to 0.27 too low."}, "notes": ["A learned potential took the relaxation's first steps, and DFT finished it. No distortion of lower symmetry was looked for, except any that an order of spins or orbitals brings, so the crystal may be unstable against one.", "The values with spin–orbit coupling rest on a further run, with no atom moved and the spins started along c. All the others leave it out.", "The hull is built from a list of measured and predicted phases of these elements, in the same method. Most of those were relaxed by a learned potential and then loosely by DFT, which in a few left the potential's cell as it was.", "The energies of the metals with a U, and of O₂, F₂ and Cl₂, each have a shift that is fitted to measured formation enthalpies.", "The density takes Pu's mass number as 244.", "A label such as Pu1 counts that element's sites, in the structure's order.", "The formation energy is relative to bcc Rb, bcc Ba, Pu's fitted energy and O₂'s fitted energy.", "Our list of phases has no other structure of this formula, so none was compared.", "The moments on plutonium are the spins alone, without the orbital moment, which opposes the spin and is usually as large or larger. The real moments on plutonium, and their order, may be quite different, or they may vanish.", "Plutonium has no stable isotope, so this crystal is radioactive.", "The formation energy isn't corrected for spin–orbit coupling.", "In our tests on NpO₂ and PuO₂, the gap in r²SCAN+U was 0.9 to 1.4 eV too narrow (against the measured gaps in McCleskey et al., J. Appl. Phys. 113, 013515, 2013).", "With spin–orbit coupling a gap in r²SCAN+U is usually too narrow, so it needn't be nearer the real one than the gap without.", "r²SCAN+U can choose the wrong magnetic order, or give one to a crystal that really has none.", "With a U, an order of the f orbitals can distort a crystal far more than it really does."], "caution": "Some of these results are doubtful; see the notes after them.", "values": {"formation_energy_eV_per_atom": -2.531, "energy_above_hull_meV_per_atom": 39, "band_gap_eV": 1.54, "gap_is_direct": false, "least_direct_gap_eV": 1.59, "density_g_per_cm3": 6.41, "volume_Å3_per_atom": 17.75, "magnetic_order": "ferrimagnetic", "kind_of_order_is_decided_in_this_method": false, "net_moment_μB_per_formula_unit": 2.0, "band_gap_with_spin_orbit_eV": 1.09, "dimensions_of_bonding": 3, "is_polar": false, "nearest_neighbours_Å": {"Pu–O": 1.8, "Rb–O": 2.86, "Ba–O": 2.91}, "neighbours": {"Rb": "7 O at 2.86 to 3.50 Å [2 more O at 3.78 to 3.84 Å]", "Ba": "12 O at 2.91 to 2.97 Å", "Pu1": "6 O (2 at 1.80, 2 at 2.19 and 2 at 2.26 Å, the nearest two 180° apart) [PuO₆ octahedron, uneven bonds, angles 83 to 97°]", "Pu2": "6 O (2 at 1.82, 2 at 2.09 and 2 at 2.11 Å, the nearest two 180° apart) [PuO₆ octahedron, uneven bonds, angles 87 to 93°]", "Pu3": "6 O (2 at 1.82, 2 at 2.03 and 2 at 2.17 Å) [PuO₆ octahedron, uneven bonds, angles 86 to 94°]", "O1 and O5": "2 Pu at 2.03 to 2.26 Å (137 to 138° apart), 1 Ba at 2.93 to 2.97 Å and 1 Rb at 3.11 to 3.13 Å", "O2, O3 and O6": "1 Pu at 1.80 to 1.82 Å, 1 Rb at 2.86 to 2.89 Å and 1 Ba at 2.91 to 2.96 Å", "O4": "2 Pu at 2.11 and 2.17 Å (142° apart), 1 Ba at 2.97 Å and 2 Rb at 3.36 and 3.50 Å"}, "shortest_distances_of_other_pairs_Å": {"Ba–Pu": 3.67, "Rb–Rb": 3.68, "Pu–Pu": 3.99}, "lowest_mixture_of_other_formulas": [{"formula": "Rb2Pu2O7", "space_group": "P-1", "share_of_atoms": 0.611, "formation_energy_eV_per_atom": -2.572, "structure_is_by_analogy": true}, {"formula": "BaPuO4", "space_group": "Pbcm", "share_of_atoms": 0.333, "formation_energy_eV_per_atom": -2.996, "structure_is_by_analogy": true}, {"formula": "O2", "share_of_atoms": 0.056}], "energy_above_that_mixture_meV_per_atom": 39}, "structure": {"cell": {"a": 7.332, "b": 7.339, "c": 7.454, "alpha": 65.4, "beta": 65.28, "gamma": 66.92}, "sites": [["Rb", "2i", 0.3999, 0.4035, 0.3771], ["Ba", "1a", 0, 0, 0], ["Pu", "1b", 0, 0, 0.5], ["Pu", "1c", 0, 0.5, 0], ["Pu", "1d", 0.5, 0, 0], ["O", "2i", 0.1135, 0.7332, 0.7405], ["O", "2i", 0.1253, 0.1392, 0.542], ["O", "2i", 0.1272, 0.5484, 0.1333], ["O", "2i", 0.2643, 0.2715, 0.8958], ["O", "2i", 0.2724, 0.8857, 0.2476], ["O", "2i", 0.4562, 0.8806, 0.8564]], "relaxed_in": "r²SCAN+U (U = 1 eV on Pu)", "before_relaxation": {"source": "a calculated one from the Alexandria database", "space_group": "R-3m", "cell": {"a": 8.07, "c": 17.673}, "sites": [["Rb", "6c", 0, 0, 0.3895], ["Ba", "3a", 0, 0, 0], ["Pu", "9d", 0.5, 0, 0.5], ["O", "18h", 0.1245, 0.8755, 0.145], ["O", "18h", 0.1428, 0.8572, 0.7301]]}}, "notes_on_the_results": {"notes": ["The crystal's relaxation began in space group R-3m with 18 atoms in the primitive cell, and didn't keep that symmetry.", "Through its 12 O, Ba shares faces with 6 Pu. Through its 6 O, each Pu shares faces with 2 Ba, and corners with 4 Pu (Pu–O–Pu 137 to 142°). That count leaves out Rb.", "The magnetic order is undecided, since the lowest states are too close to rank with confidence.", "Occupations of the f shells' natural orbitals, out of 1 for each spin, with U = 1 eV on Pu: Pu1, majority 0.99, 0.97, 0.65, 0.33, 0.31, 0.17, 0.14 and minority 0.55, 0.25, 0.23, 0.14, 0.12, 0.06, 0.00; Pu3, majority 0.99, 0.64, 0.48, 0.37, 0.26, 0.25, 0.17 and minority 0.57, 0.32, 0.26, 0.23, 0.20, 0.18, 0.00; Pu2, majority 0.99, 0.64, 0.47, 0.41, 0.27, 0.24, 0.18 and minority 0.56, 0.29, 0.28, 0.22, 0.20, 0.16, 0.00. These 5f orbitals are found without spin–orbit coupling, which would mix them, so the real states are combinations of them.", "The electrons with a U may settle in several states, and this is the lowest that a search found in this cell. The orbitals with a U have less symmetry than the starting structure, and the atoms were free to follow.", "The band gap is indirect, from the zone-boundary point k = (0.5, 0, 0) to the zone-boundary point k = (0.5, 0.5, 0). Both edges of the gap belong to the majority spin. The least direct gap within one spin lies at Γ. Here k is in the reciprocal axes of the conventional cell."]}, "run_times": {"relaxation_and_ground_state": ["The learned potential PET-OMat, first guess at the structure, which DFT may not use (18 atoms): 6 s on 4 vCPUs (AMD EPYC).", "r²SCAN+U single point, 13 runs (18 atoms): from 34 s to 7.2 min (both of those: 3×3×3 k-mesh, spin-polarised) on 4 vCPUs (Intel Xeon), summing to 33 min.", "r²SCAN+U single point, 27 runs: from 15 s (18 atoms, 3×3×3 k-mesh, spin-polarised, light settings) to 6.7 min (36 atoms, 72 k-points, spin-polarised) on 16 vCPUs, summing to 42 min.", "r²SCAN+U single point (36 atoms, 72 k-points, spin-polarised): 12 min on 32 vCPUs (Intel Xeon).", "r²SCAN+U search for the lowest filling of the orbitals, 3 runs (18 atoms, spin-polarised, light settings): from 63 s (12 k-points) to 3.9 min (2×2×2 k-mesh) on 4 vCPUs (Intel Xeon), summing to 6.2 min.", "r²SCAN+U relaxation, 7 runs (spin-polarised): from 2.9 min (18 atoms, 5×5×5 k-mesh, 2 steps) to 13 min (36 atoms, 18 k-points, 13 steps) on 16 vCPUs (Intel Xeon), summing to 57 min.", "r²SCAN+U single point with band energies, 3 runs (18 atoms, spin-polarised): from 27 s (3×3×3 k-mesh, bands at 15 k-points) to 1.9 min (144 k-points, bands at 124 k-points) on 16 vCPUs (Intel Xeon), summing to 4.2 min.", "r²SCAN+U+SOC single point with band energies, 2 runs (18 atoms, 3×3×3 k-mesh): 3.9 min (bands at 15 k-points) and 14 min (with a search for the band edges over many further k-points) on 16 vCPUs (Intel Xeon).", "Together these used 41 vCPU-hours."]}}